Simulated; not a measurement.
{"formula": "BiCu3S3", "space_group": "P2_12_12_1", "property": "the optical frequencies, with the atoms that move in each", "method": {"name": "lattice dynamics at Γ, starting from the crystal as relaxed in r²SCAN+D3", "program": "our DFT code", "run_in": "r²SCAN+D3", "as_run": ["Our DFT code calculated the vibrations at Γ by perturbation theory in r²SCAN+D3, for the relaxed crystal."], "in_general": "The harmonic frequencies at the zone centre of the primitive cell are calculated in the ground state's own method and magnetic order, for a metal or an insulator. They leave out the longitudinal shift, anharmonicity and the rest of the zone, so they can't show that a crystal is stable. Against 15 or more crystals' measurements, r²SCAN's and HSE06's highest frequency was typically 2 or 3% off, more if soft. Our DFT code gives the force constants, or VASP the forces on displaced atoms, from which our own scripts take them. The scripts impose the crystal's symmetry and the acoustic sum rule, and find the modes."}, "notes": ["Our DFT code calculated the vibrations at Γ by perturbation theory in r²SCAN+D3, for the relaxed crystal."], "values": {"lowest_optical_vibration_at_Γ_in_cm⁻¹": 30, "highest_vibration_at_Γ_without_the_longitudinal_shift_in_cm⁻¹": 361}, "structure": {"cell": {"a": 6.595, "b": 7.462, "c": 10.497}, "sites": [["Bi", "4a", 0.1255, 0.179, 0.2593], ["Cu", "4a", 0.0255, 0.5502, 0.5437], ["Cu", "4a", 0.0571, 0.1887, 0.5995], ["Cu", "4a", 0.1238, 0.3664, 0.9162], ["S", "4a", 0.0949, 0.8083, 0.4262], ["S", "4a", 0.1055, 0.8205, 0.0666], ["S", "4a", 0.1205, 0.5521, 0.7477]], "relaxed_in": "r²SCAN+D3", "starting_structure": "a measured one from the Crystallography Open Database"}, "notes_on_the_results": {"notes": ["Optical vibrations at Γ in cm⁻¹, each with the element that has the largest share of its kinetic energy: 30 (53% Bi), 39 (90% Cu), 40 (81% Cu), 41 (46% Cu), 44 (45% Bi), 47 (61% Bi), 48 (68% Bi), 49 (47% Bi), 49 (83% Bi), 54 (45% Cu), 54 (50% Bi), 58 (74% Cu), 61 (90% Cu), 62 (68% Cu), 63 (66% Cu), 63 (75% Cu), 64 (70% Cu), 65 (78% Cu), 65 (73% Cu), 66 (65% Cu), 69 (55% Cu), 70 (65% Cu), 73 (47% Cu), 73 (72% Bi), 76 (75% Cu), 81 (68% Cu), 82 (60% Cu), 86 (70% Cu), 89 (70% Cu), 90 (76% Cu), 94 (84% Cu), 101 (88% Cu), 103 (82% Cu), 104 (82% Cu), 109 (83% Cu), 122 (73% Cu), 124 (61% Cu), 130 (70% Cu), 135 (88% Cu), 139 (84% Cu), 143 (83% Cu), 149 (82% Cu), 156 (77% Cu), 160 (80% Cu), 160 (77% Cu), 220 (76% S), 220 (67% S), 220 (80% S), 222 (72% S), 234 (78% S), 237 (68% S), 237 (68% S), 239 (70% S), 242 (81% S), 245 (77% S), 254 (83% S), 254 (73% S), 267 (84% S), 268 (88% S), 270 (78% S), 270 (81% S), 278 (90% S), 279 (86% S), 284 (92% S), 289 (87% S), 300 (90% S), 301 (88% S), 312 (82% S), 312 (90% S), 316 (80% S), 322 (90% S), 324 (91% S), 324 (89% S), 326 (87% S), 327 (83% S), 342 (87% S), 344 (92% S), 356 (86% S), 358 (85% S), 358 (86% S), 361 (83% S). In a polar crystal these are the transverse frequencies.", "Each element's frequency in cm⁻¹, if one of its atoms moved in every primitive cell, all in step, with the other atoms held, as a root mean square over sites and directions: Bi 96, Cu 140 and S 268. The root mean square of all the frequencies at Γ, with the three acoustic ones as zero, is 201 cm⁻¹."]}, "run_times": {"this_calculation": ["Our DFT code, r²SCAN+D3 DFPT Γ-point phonons with their ground state, 2 runs (28 atoms): 3.6 min (48 k-points) and 11 min (180 k-points) on 16 vCPUs (AMD EPYC)."]}}